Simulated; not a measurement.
{"formula": "TlInAt2", "space_group": "R-3m", "property": "spin–orbit splittings at the band edges", "method": {"name": "r²SCAN with spin–orbit coupling", "program": "dft", "known_error": "In our tests on 11 semiconductors with no atom heavier than tellurium, r²SCAN's split-off energies were typically 5% under the measured ones (in Carrier and Wei, arXiv:cond-mat/0403409), while its gaps are usually too narrow, and its spin splittings have had only one test against measurement (Sakano et al., arXiv:1205.3005)."}, "notes": ["The bands, and so the gap, were made self-consistent with spin–orbit coupling, with no atom moved.", "The crystal has an inversion, which with time reversal keeps every level twofold, so no band's spins are split.", "Coordinates of k are in the reciprocal axes of the conventional cell.", "The remaining notes are on the crystal's structure and ground state.", "Nearly all the compounds of At from which the hull is built are copies of like elements' compounds, so a missing competing phase is likelier than usual.", "Spin–orbit coupling, left out unless a result names it, is strong in At. In our r²SCAN tests it raised four astatides' formation energies by 0.2 eV per At atom, lowered KAtF₄'s by as much, and narrowed the astatides' gaps by up to 0.9 eV.", "The ground state's two gaps alone don't show whether spin–orbit coupling has inverted the bands.", "The gap in r²SCAN+rVV10 is typically 20 to 30% too narrow, by our tests.", "With spin–orbit coupling a gap in r²SCAN+rVV10 is usually too narrow, unless the bands are inverted, so it needn't be nearer the real one than the gap without."], "caution": "Some of these results are doubtful; see the notes after them.", "values": {"r²SCAN_gap_without_the_coupling_eV": 1.29, "r²SCAN_gap_with_the_coupling_eV": 0.88, "valence_top_at": "zone-boundary point k = (0, 0.5, 1)", "conduction_bottom_at": "Γ", "valence_spin_splitting_meV": 0, "valence_spin_splitting_coefficient_α_eV_Å": 0, "conduction_spin_splitting_meV": 0, "conduction_spin_splitting_coefficient_α_eV_Å": 0}, "structure": {"cell": {"a": 4.963, "c": 24.298}, "sites": [["Tl", "3a", 0, 0, 0], ["In", "3b", 0, 0, 0.5], ["At", "6c", 0, 0, 0.2489]], "relaxed_in": "r²SCAN+rVV10", "starting_structure": "a guess, made by putting other elements into another crystal's structure, with its cell estimated from like compounds, by learned potentials and a fit to DFT's volumes"}, "ground_state": {"method": "r²SCAN+rVV10", "program": "dft", "energy_above_hull_meV_per_atom": 35, "magnetic_order": "none"}, "notes_on_the_results": {"notes": ["In so narrow a gap the coupling may have inverted the bands, which this calculation doesn't check.", "Without the coupling, neither edge is a threefold level that lies clear of the other bands, so no split-off energy is given."]}, "run_times": {"this_property": ["r²SCAN single point, 2 runs (4 atoms): 6 s (64 k-points) and 7 s (256 k-points) on 4 vCPUs (Intel Xeon).", "r²SCAN single point with band energies, 4 runs (4 atoms, 64 k-points): from 8 s (bands at 18 k-points) to 16 s (bands at 55 k-points) on 4 vCPUs (Intel Xeon), summing to 44 s.", "r²SCAN+SOC single point with band energies (4 atoms, 64 k-points, with a search for the band edges over many further k-points): 45 s on 16 vCPUs (Intel Xeon).", "Together these used 16 vCPU-minutes."]}}